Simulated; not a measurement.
{"material": "Pnnm Zr₂Se(100) on Pm-3m Sr₃SnO(110)", "family": "joints between two conductors", "design": {"substrate": "Sr3SnO", "film": "Zr2Se", "fit": 1}, "method": "One abrupt interface between two stoichiometric slabs in vacuum, at 0 K, with the film strained to the substrate. Indices are on the axes of each space group's standard setting. Each crystal was relaxed beforehand in r²SCAN+rVV10 in VASP. The learned potential PET-MAD ranked its faces and endings, and with D3 chose the arrangement, and but for magnetic metals and some other magnets set the film's thinning and inner displacements and each slab's far face, which DFT holds as they are. r²SCAN+rVV10 in our DFT code (PAW, 480 eV, dipole correction) relaxed up to 6 Å on each side of the interface, and the same atoms of each slab alone, for up to three pairs of endings. The values are those of the pair with the highest work of separation less the cost of its two cuts, which is the potential's less what the bare slabs gain in DFT.", "check_against_measurements": {"summary": "The works were compared with published values for 30 pairs. The 6 pairs of solid elements, whose values rest on estimated surface energies, were 0.27 J/m² off (root mean square), but the 24 of a metal on a carbide, nitride or boride, mostly measured as liquid drops and then raised by 28% (the median by which the solid metals' calculated surface energies exceed their liquids' measured surface tensions), were 1.3 J/m² too high on average, and their differences hardly beat predicting none (1.15 against 1.26 J/m²). The work functions of 41 faces, nearly all of elements, were 0.31 eV off, and 0.11 eV too low on average. Works between other compounds, and the distance, are unchecked. About a fifth of the library was added after this comparison: most of its magnets, ordered alloys and semimetals, every crystal of over 24 atoms, and those with Pr, Nd or a noble gas.", "properties": {"work of separation": {"bar": "missed, with an error in a change of 1.18 J/m², against a bar of 0.45 and 1.44 for predicting no change", "least_change_taken_as_resolved": "1.45 J/m²"}, "contact potential": {"bar": "missed, with an error in a change of 0.41 eV, against a bar of 0.30 and 0.82 for predicting no change", "least_change_taken_as_resolved": "0.45 eV"}}}, "warnings": ["Only those faces of Zr₂Se that have small cells were tried, so it may have one of lower energy.", "Nothing tests how far the two crystals would react in time, or whether this interface could be grown. Other faces, endings or oxygen contents can give very different values."], "caution": "Some of these results are doubtful; see the notes after them.", "substrate": {"formula": "Sr3SnO", "space_group": "Pm-3m", "lattice_lengths_A": [5.131, 5.131, 5.131], "face": "(110)", "cells_in_the_ending": 1, "outer_planes_before_relaxing": "Sr, SrSnO at 1.8 Å (the cut goes through a plane of Sr₂, and leaves it partly filled, with Sr)", "on_the_relaxed_bare_face": "each element's outermost atom lies at a depth of 0.0 Å for Sr, 1.4 Å for O and 1.5 Å for Sn", "bare_work_function_eV": 1.88}, "film": {"formula": "Zr2Se", "space_group": "Pnnm", "lattice_lengths_A": [12.661, 15.819, 3.618], "face": "(100)", "cells_in_the_ending": 1, "outer_planes_before_relaxing": "Se, ZrSe at 0.8 Å, Zr at 1.3 Å, Zr at 1.7 Å (the cut goes through a plane of Se₂, and leaves it partly filled, with Se)", "on_the_relaxed_bare_face": "each element's outermost atom lies at a depth of 0.0 Å for Se and 0.9 Å for Zr", "note": "The lattice lengths are the unstrained crystal's, and the bare levels the strained film's.", "bare_work_function_eV": 3.95}, "fit": "2 cells of Zr₂Se(100) on 3 of Sr₃SnO(110), with [001] along [1-10], in 111.7 Å² and 132 atoms; the film is strained by +0.3% and −2.7% in the plane and +1.0% along its normal", "values": {"work_of_separation_J_per_m2": 0.72, "shortest_distance_across_A": 2.91, "contact_potential_eV": 2.08}, "standard_errors": {"contact_potential_eV": 0.12}, "definitions": {"work_of_separation_J_per_m2": "The energy to part the interface into two relaxed slabs, with the film still strained.", "shortest_distance_across_A": "The shortest distance between an atom of the substrate and one of the film.", "contact_potential_eV": "The film's work function less the substrate's, on the bare faces that join.", "standard_errors": "Rough allowances for tied endings, a field in a slab, charge in r²SCAN's bands or a semimetal's gap on the k-mesh. They aren't statistical, and leave out the method's own error."}, "search": ["the learned potential PET-MAD, with D3's dispersion, relaxed 32 placings, and has a work of separation of 0.83 J/m² for this one", "Sr₃SnO ends, before relaxing and in one cell of its face, in Sr, SrSnO at 1.8 Å (the cut goes through a plane of Sr₂, and leaves it partly filled, with Sr)", "Zr₂Se ends, before relaxing and in one cell of its face, in Se, ZrSe at 0.8 Å, Zr at 1.3 Å, Zr at 1.7 Å (the cut goes through a plane of Se₂, and leaves it partly filled, with Se)"], "other_endings": [], "bonding": "shortest distance across 2.91 Å (Se–Sr, the film's atom first); contacts within 1.17 times their covalent radii and 0.7 Å of both atoms' shortest: Se–Sr 5.4 per nm² at 2.91–3.59 Å, Zr–Sn 0.9 per nm² at 3.10 Å, Zr–Sr 9.0 per nm² at 3.39–3.88 Å", "structure": {"cell_A": [[0.0, 7.256, 0.0], [-15.393, 0.0, 0.0], [0.0, 0.0, 40.96]], "symbols": "Sr Sr Sn O Sr Sr Sr Sn O Sr Sr Sr Sn O Sr Sr Sr Sn O Sr Sr Sr Sn O Sr Sr Sr Sn O Sr Sr Sr Sn O Sr Sr Sr Sn O Sr Sr Sr Sn O Sr Sr Sr Sn O Sr Sr Sr Sn O Sr Sr Sr Sn O Sr Se Zr Se Zr Zr Zr Se Zr Zr Zr Zr Se Zr Zr Zr Se Zr Se Se Zr Se Zr Zr Zr Se Zr Zr Zr Zr Se Zr Zr Zr Se Zr Se Se Zr Se Zr Zr Zr Se Zr Zr Zr Zr Se Zr Zr Zr Se Zr Se Se Zr Se Zr Zr Zr Se Zr Zr Zr Zr Se Zr Zr Zr Se Zr Se", "substrate_atoms": 60, "positions_from_the_learned_potential_A": [[-7.7, 2.23, 6.5], [-10.26, 7.12, 7.84], [-10.26, 3.52, 8.04], [-7.7, 0.23, 7.92], [-7.7, 5.33, 9.52], [-7.7, 1.68, 9.92], [-10.26, 3.67, 11.57], [-10.26, 7.2, 11.56], [-7.7, 3.62, 11.57], [-7.7, 1.81, 13.37], [-7.7, 5.44, 13.37], [-10.32, 0.02, 15.12], [-10.3, 3.57, 15.09], [-7.69, 0.01, 15.17], [-7.86, 5.25, 16.74], [-7.76, 1.77, 17.11], [-10.11, 3.23, 19.4], [-10.38, 0.01, 18.47], [-7.8, 3.85, 18.68], [-7.88, 6.05, 19.93], [-2.57, 2.23, 6.5], [-5.13, 7.12, 7.84], [-5.13, 3.52, 8.04], [-2.57, 0.23, 7.92], [-2.57, 5.33, 9.52], [-2.57, 1.68, 9.92], [-5.13, 3.67, 11.57], [-5.13, 7.2, 11.56], [-2.57, 3.62, 11.57], [-2.57, 1.81, 13.37], [-2.57, 5.44, 13.37], [-5.06, 0.06, 15.36], [-5.17, 3.61, 15.18], [-2.52, 7.19, 15.18], [-2.49, 5.25, 16.89], [-2.26, 1.73, 17.51], [-5.25, 3.54, 18.94], [-4.84, 7.13, 18.91], [-2.86, 3.69, 18.64], [-1.91, 4.91, 20.31], [-12.83, 2.23, 6.5], [-0.0, 7.12, 7.84], [-0.0, 3.52, 8.04], [-12.83, 0.23, 7.92], [-12.83, 5.33, 9.52], [-12.83, 1.68, 9.92], [-0.0, 3.67, 11.57], [-0.0, 7.2, 11.56], [-12.83, 3.62, 11.57], [-12.83, 1.81, 13.37], [-12.83, 5.44, 13.37], [-15.39, 7.23, 15.19], [-15.36, 3.55, 15.12], [-12.86, 0.0, 15.17], [-12.82, 5.22, 17.12], [-12.84, 1.74, 17.08], [-13.97, 2.48, 20.47], [-15.21, 7.06, 18.92], [-12.49, 3.76, 19.12], [-12.53, 5.85, 20.56], [-13.78, 3.08, 34.46], [-11.98, 4.9, 33.56], [-1.99, 3.08, 33.65], [-15.38, 4.9, 33.1], [-8.4, 4.9, 32.61], [-6.02, 3.08, 32.33], [-10.46, 3.08, 32.24], [-3.41, 4.9, 32.18], [-13.3, 3.08, 31.6], [-1.29, 3.09, 30.85], [-11.08, 4.9, 30.2], [-4.1, 3.08, 30.27], [-8.51, 3.08, 30.15], [-6.1, 4.9, 29.74], [-14.63, 4.9, 29.35], [-12.65, 3.08, 28.89], [-2.73, 4.9, 28.71], [-8.54, 4.9, 28.11], [-0.83, 3.09, 28.0], [-10.44, 3.08, 27.4], [-4.96, 4.89, 27.25], [-6.94, 3.08, 26.8], [-13.82, 3.08, 26.41], [-0.85, 4.91, 25.89], [-11.82, 4.88, 25.84], [-3.43, 3.09, 25.85], [-9.03, 4.88, 25.28], [-5.6, 4.9, 24.57], [-11.19, 3.08, 23.88], [-2.82, 4.97, 23.76], [-13.83, 4.86, 23.86], [-0.87, 3.06, 23.42], [-7.74, 3.07, 23.17], [-9.71, 4.92, 22.38], [-4.28, 2.99, 22.56], [-6.1, 4.83, 21.87], [-13.78, 6.71, 34.46], [-11.98, 1.27, 33.56], [-1.99, 6.71, 33.65], [-15.38, 1.27, 33.1], [-8.4, 1.27, 32.61], [-6.02, 6.71, 32.33], [-10.46, 6.71, 32.24], [-3.41, 1.27, 32.18], [-13.3, 6.71, 31.6], [-1.29, 6.71, 30.85], [-11.08, 1.27, 30.2], [-4.1, 6.71, 30.27], [-8.51, 6.71, 30.15], [-6.1, 1.27, 29.74], [-14.63, 1.27, 29.35], [-12.65, 6.71, 28.89], [-2.73, 1.27, 28.71], [-8.54, 1.27, 28.11], [-0.83, 6.71, 28.0], [-10.44, 6.71, 27.4], [-4.95, 1.27, 27.24], [-6.93, 6.71, 26.77], [-13.81, 6.7, 26.42], [-0.84, 1.26, 25.92], [-11.81, 1.27, 25.84], [-3.41, 6.69, 25.87], [-9.02, 1.28, 25.3], [-5.63, 1.26, 24.53], [-11.15, 6.71, 23.95], [-2.82, 1.2, 23.86], [-13.81, 1.26, 23.9], [-0.78, 6.77, 23.17], [-7.7, 6.73, 23.23], [-9.71, 1.25, 22.46], [-4.31, 6.82, 22.23], [-6.26, 1.31, 21.7]], "relaxed_positions_A": [[-7.7, 2.23, 6.5], [-10.26, 7.12, 7.84], [-10.26, 3.52, 8.04], [-7.7, 0.23, 7.92], [-7.7, 5.33, 9.52], [-7.7, 1.68, 9.92], [-10.26, 3.67, 11.57], [-10.26, 7.2, 11.56], [-7.7, 3.62, 11.57], [-7.7, 1.81, 13.37], [-7.7, 5.44, 13.37], [-10.33, 0.03, 15.12], [-10.3, 3.58, 15.1], [-7.69, 0.04, 15.18], [-7.89, 5.29, 16.74], [-7.8, 1.84, 17.06], [-10.08, 3.29, 19.39], [-10.41, -0.02, 18.5], [-7.76, 3.92, 18.67], [-7.83, 6.12, 19.96], [-2.57, 2.23, 6.5], [-5.13, 7.12, 7.84], [-5.13, 3.52, 8.04], [-2.57, 0.23, 7.92], [-2.57, 5.33, 9.52], [-2.57, 1.68, 9.92], [-5.13, 3.67, 11.57], [-5.13, 7.2, 11.56], [-2.57, 3.62, 11.57], [-2.57, 1.81, 13.37], [-2.57, 5.44, 13.37], [-5.07, 0.06, 15.34], [-5.17, 3.62, 15.2], [-2.55, 7.23, 15.15], [-2.46, 5.31, 16.88], [-2.27, 1.8, 17.34], [-5.2, 3.58, 18.95], [-4.5, 7.15, 19.14], [-2.84, 3.71, 18.56], [-1.7, 4.73, 20.26], [-12.83, 2.23, 6.5], [-0.0, 7.12, 7.84], [-0.0, 3.52, 8.04], [-12.83, 0.23, 7.92], [-12.83, 5.33, 9.52], [-12.83, 1.68, 9.92], [-0.0, 3.67, 11.57], [-0.0, 7.2, 11.56], [-12.83, 3.62, 11.57], [-12.83, 1.81, 13.37], [-12.83, 5.44, 13.37], [-15.37, 7.24, 15.15], [-15.35, 3.59, 15.09], [-12.85, 0.0, 15.15], [-12.82, 5.24, 17.1], [-12.85, 1.8, 17.09], [-13.7, 2.12, 20.57], [-15.27, 7.07, 18.7], [-12.51, 3.65, 19.09], [-12.71, 5.64, 20.57], [-13.84, 3.06, 34.48], [-12.04, 4.87, 33.58], [-2.05, 3.06, 33.67], [-15.44, 4.87, 33.12], [-8.45, 4.87, 32.63], [-6.07, 3.06, 32.36], [-10.52, 3.05, 32.26], [-3.47, 4.87, 32.2], [-13.36, 3.06, 31.62], [-1.34, 3.06, 30.88], [-11.14, 4.87, 30.22], [-4.16, 3.06, 30.3], [-8.56, 3.05, 30.17], [-6.16, 4.87, 29.76], [-14.68, 4.87, 29.37], [-12.71, 3.05, 28.91], [-2.79, 4.87, 28.73], [-8.59, 4.87, 28.14], [-0.89, 3.06, 28.02], [-10.49, 3.05, 27.42], [-5.02, 4.86, 27.28], [-6.99, 3.05, 26.85], [-13.88, 3.06, 26.41], [-0.89, 4.89, 25.92], [-11.85, 4.86, 25.86], [-3.43, 3.06, 25.89], [-9.06, 4.85, 25.32], [-5.59, 4.86, 24.59], [-11.24, 3.04, 23.9], [-2.81, 4.89, 23.82], [-13.85, 4.92, 23.85], [-0.77, 3.01, 23.44], [-7.74, 3.05, 23.22], [-9.7, 4.89, 22.38], [-4.25, 2.95, 22.52], [-6.11, 4.8, 21.9], [-13.84, 6.68, 34.48], [-12.04, 1.24, 33.58], [-2.05, 6.68, 33.67], [-15.44, 1.24, 33.12], [-8.45, 1.24, 32.63], [-6.07, 6.68, 32.36], [-10.52, 6.68, 32.26], [-3.47, 1.24, 32.2], [-13.36, 6.68, 31.62], [-1.34, 6.69, 30.88], [-11.14, 1.24, 30.22], [-4.16, 6.68, 30.3], [-8.56, 6.68, 30.17], [-6.16, 1.24, 29.76], [-14.68, 1.24, 29.37], [-12.71, 6.68, 28.91], [-2.79, 1.24, 28.73], [-8.59, 1.24, 28.14], [-0.89, 6.69, 28.02], [-10.49, 6.68, 27.42], [-5.02, 1.24, 27.26], [-6.98, 6.68, 26.82], [-13.85, 6.66, 26.46], [-0.89, 1.22, 25.96], [-11.85, 1.25, 25.89], [-3.45, 6.66, 25.87], [-9.07, 1.26, 25.34], [-5.61, 1.25, 24.54], [-11.19, 6.7, 23.93], [-2.81, 1.2, 23.91], [-13.86, 1.13, 23.94], [-0.85, 6.79, 23.08], [-7.7, 6.7, 23.3], [-9.7, 1.25, 22.48], [-4.21, 6.73, 22.2], [-6.3, 1.25, 21.74]], "largest_force_eV_per_A": 0.044}, "notes_on_the_results": {"warnings": ["Sr₃SnO has few states at its Fermi level, which its faces, strain or doping can therefore move, and it's calculated without spin–orbit coupling. On this k-mesh its slab shows a gap of 0.24 eV, within which that level is unsure, and the standard errors allow half of it.", "The joined cell has rearranged, moving an atom of Sr in Sr₃SnO by 2.9 Å, and another search could end elsewhere.", "The crystals have begun to react or mix, and the values include that. These atoms have lost at least half of their shortest bonds to their own crystal, and are bonded to the other: 1 Sr of Sr₃SnO (from O to Zr)."]}, "run_times": ["structure search with the learned potential PET-MAD and D3 (132 atoms): 239 s on 16 vCPUs (AMD EPYC).", "r²SCAN+rVV10 relaxation of a slab in our DFT code, 2 runs (72 to 132 atoms): 321 to 528 s each on 16 vCPUs (Intel Xeon).", "r²SCAN+rVV10 single point of a slab in our DFT code (132 atoms): 883 s on 60 vCPUs (Intel Xeon).", "r²SCAN+rVV10 relaxation of a slab in our DFT code (60 atoms): 226 s on 16 vCPUs (Intel Xeon).", "r²SCAN+rVV10 single point of a slab in our DFT code (60 atoms): 922 s on 16 vCPUs (Intel Xeon).", "r²SCAN+rVV10 single point of a slab in our DFT code (72 atoms): 271 s on 16 vCPUs (Intel Xeon)."]}